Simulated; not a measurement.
{"formula": "Li2CuF4", "space_group": "P4_122", "property": "refractive index and optical absorption", "method": {"name": "r²SCAN by independent particles, moved to HSE06's gap, without excitons, local fields, phonons or spin–orbit coupling", "program": "dft", "known_error": "We have no test on magnets, and in our tests on 54 other crystals with direct gaps over 1.2 eV, it missed the refractive index measured below the gap by 3% on average."}, "notes": ["The onsets share the error of HSE06's gap. In our tests on 44 magnetic insulators of 3d metals, HSE06 missed the measured gap, mostly an edge of absorption, by 0.7 eV on average, and was usually too wide.", "The remaining notes are on the crystal's structure and ground state.", "r²SCAN can choose the wrong magnetic order, or give one to a crystal that really has none."], "caution": "Some of these results are doubtful; see the notes after them.", "structure": {"cell": {"a": 5.691, "c": 8.89}, "sites": [["Li", "4a", 0, 0.2357, 0], ["Li", "4c", 0.2551, 0.2551, 0.375], ["Cu", "4b", 0.5, 0.2361, 0], ["F", "8d", 0.0073, 0.2546, 0.7587], ["F", "8d", 0.2561, 0.4701, 0.0058]], "relaxed_in": "r²SCAN", "starting_structure": "a calculated one from the Alexandria database"}, "values": {"refractive_index_at_long_wavelengths": 1.43, "electronic_permittivity": 2.03, "refractive_index_at_589_nm": 1.43, "refractive_index_at_589_nm_by_polarisation": {"across c": 1.45, "along c": 1.4}, "birefringence_at_long_wavelengths": 0.05, "birefringence_at_589_nm": 0.053, "abbe_number": 83, "onset_of_direct_absorption_at_1_per_μm_eV": 5.05, "onset_above_band_gap_eV": 0.02, "onset_of_direct_absorption_at_10_per_μm_eV": 6.12, "direct_absorption_at_589_nm_per_μm": 0, "efficiency_of_an_ideal_solar_cell_0.5_μm_thick_by_direct_absorption_percent": 0.0}, "ground_state": {"method": "r²SCAN", "program": "dft", "energy_above_hull_meV_per_atom": 8, "magnetic_order": "antiferromagnetic"}, "notes_on_the_results": {"notes": ["Every transition is moved up by 3.42 eV, which makes the least direct gap 5.05 eV, as in HSE06. That is also its band gap, to within 0.02 eV.", "The transition across r²SCAN's least direct gap is forbidden or nearly so: its Kane energy 2|p|²/m is under 0.01 eV. No transition at that point up to 3.0 eV higher has a mean Kane energy of 1 eV.", "Up to 12 eV, the mean ε₂, smoothed by 0.1 eV, has peaks of 0.40 at 6.1 eV, 1.0 at 8.3 eV and 1.4 at 9.4 eV.", "The shift exceeds the gap that it corrects, so the strength of the absorption near the edge is uncertain. Where that absorption is strong, the index is uncertain too, even at long wavelengths. In a magnet one shift for all transitions is crude, and those within an ion's own shell, which colour many such crystals, are missing.", "The remaining notes are on the crystal's structure and ground state.", "Without a U, the gap in r²SCAN of a compound with moments on an open d shell can be several times too narrow."]}, "run_times": {"this_property": ["HSE06 single point with band energies (56 atoms, 3×3×3 k-mesh, bands at 5 k-points, spin-polarised): 3.6 min on 32 vCPUs (Intel Xeon).", "r²SCAN single point with independent-particle optics (56 atoms, 96 k-points, 48-point k-mesh for the optics, 350 bands, k·p interpolation between the k-points, spin-polarised): 90 s on 16 vCPUs (AMD EPYC).", "r²SCAN single point with independent-particle optics (56 atoms, 96 k-points, 1 k-point for the optics, 73 empty bands, spin-polarised): 2.7 min on 16 vCPUs (Intel Xeon).", "Together these used 3.0 vCPU-hours."]}}